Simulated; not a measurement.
{"formula": "Bi2GaTaO7", "space_group": "Imma", "property": "band gap", "method": {"name": "HSE06, without phonons or spin–orbit coupling, but for the values that name the coupling", "program": "dft", "known_error": "In our tests on 25 oxides of early transition metals to which it gave 2 to 4 eV, HSE06 missed the measured gap, mostly an edge of absorption, by 0.4 eV on average, and was usually too wide."}, "notes": ["The change that spin–orbit coupling makes to the gap is from HSE06 made self-consistent with it.", "Coordinates of k are in the reciprocal axes of the conventional cell."], "structure": {"cell": {"a": 7.33, "b": 7.409, "c": 10.426}, "sites": [["Bi", "4a", 0, 0, 0], ["Bi", "4c", 0.25, 0.25, 0.25], ["Ga", "4d", 0.25, 0.25, 0.75], ["Ta", "4b", 0, 0, 0.5], ["O", "4e", 0, 0.25, 0.1273], ["O", "4e", 0, 0.25, 0.428], ["O", "4e", 0, 0.25, 0.8285], ["O", "16j", 0.197, 0.047, 0.6254]], "relaxed_in": "r²SCAN", "starting_structure": "a calculated one from the Materials Project"}, "values": {"band_gap_eV": 3.17, "gap_type": "indirect", "valence_top_at": "zone-boundary point k = (0.5, 0, 0.5)", "conduction_bottom_at": "zone-boundary point k = (0, 0, 1)", "least_direct_gap_eV": 3.27, "least_direct_gap_at": "zone-boundary point k = (0, 0, 1)", "band_gap_with_spin_orbit_eV": 2.7, "least_direct_gap_with_spin_orbit_eV": 2.81}, "ground_state": {"method": "r²SCAN", "program": "dft", "energy_above_hull_meV_per_atom": 91, "band_gap_eV": 2.39, "band_gap_with_spin_orbit_eV": 1.96, "magnetic_order": "none"}, "run_times": {"this_property": ["HSE06 single point with band energies, 2 runs (22 atoms): 17 s (16 k-points, bands at 1 k-point) and 43 s (45 k-points, bands at 6 k-points) on 16 vCPUs (AMD EPYC).", "HSE06+SOC single point with band energies (22 atoms, 16 k-points, bands at 1 k-point): 51 s on 32 vCPUs (AMD EPYC).", "Together these used 43 vCPU-minutes."]}}